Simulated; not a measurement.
{"formula": "Hg3CrO2F6", "space_group": "R-3m", "property": "magnetic ground state among collinear orders", "method": {"name": "r²SCAN+U+rVV10 (U = 1 eV on Cr)", "program": "dft", "known_error": "On oxides and halides with a U in our tests, it told rightly whether a magnet has a net moment or is an antiferromagnet in 158 of 184, missed measured ordered moments by 0.3 μB on average, and gave an order to 10 of 11 that really have none. Its competing phases and elements may have used any of our builds. Put on one zero, their energies agreed within 0.13 meV per atom in nine of ten, but about one magnetic run in fifty ended in another state."}, "notes": ["The moments are spins alone, and a site's is that within a sphere whose radius is about 0.4 of its atom's shortest bond.", "The values with spin–orbit coupling rest on a further run, with no atom moved and the spins started along c. All the others leave it out.", "In our tests on five chlorides and bromides, the gap in r²SCAN with a U was up to 1.5 eV too narrow. We have tested no fluoride, whose gap may be several eV too narrow."], "caution": "Some of these results are doubtful; see the notes after them.", "values": {"magnetic_order": "ferromagnetic", "kind_of_order_is_decided_in_this_method": false, "net_moment_μB_per_formula_unit": 2.0, "magnetisation_T": 0.14, "site_moments_μB": {"Cr": 1.73, "O": -0.04}, "with_spin_orbit": {"sizes_of_spin_moments_μB": {"Cr": 1.73}, "net_spin_moment_μB_per_formula_unit": 2.01}, "without_it_on_the_same_k_points": {"sizes_of_spin_moments_μB": {"Cr": 1.73}, "net_spin_moment_μB_per_formula_unit": 2.0}, "list_of_orders": [{"order": "parallel spins", "energy_meV_per_magnetic_atom": 0}, {"order": "spins opposed in all of the Cr–Cr pairs at 5.57 Å", "energy_meV_per_magnetic_atom": 2.7}, {"order": "spins opposed in 2/3 of the Cr–Cr pairs at 5.57 Å", "energy_meV_per_magnetic_atom": 3.9}, {"order": "spins opposed in 1/3 of the Cr–Cr pairs at 5.57 Å", "energy_meV_per_magnetic_atom": 4.2}]}, "structure": {"cell": {"a": 7.188, "c": 11.13}, "sites": [["Hg", "9d", 0.5, 0, 0.5], ["Cr", "3b", 0, 0, 0.5], ["O", "6c", 0, 0, 0.1571], ["F", "18h", 0.1193, 0.8807, 0.5961]], "relaxed_in": "r²SCAN+U+rVV10 (U = 1 eV on Cr)", "starting_structure": "a calculated one, made by putting other elements into a structure from the Materials Project or the Crystallography Open Database and relaxing it with the learned potential PET-OMat"}, "ground_state": {"method": "r²SCAN+U+rVV10", "program": "dft", "energy_above_hull_meV_per_atom": 11}, "notes_on_the_results": {"notes": ["By their coarse meshes of k-points, the list's energies can be several meV off.", "The magnetic order is undecided, since the lowest states are too close to rank with confidence. One of them has opposed spins and no net moment, and the values are for another.", "This is the lowest state found from eight collinear starts. The list's distances and energies, per Cr, are from rougher runs with fewer k-points, on the structure relaxed from parallel spins. With the two compared states relaxed and with the full k-points, the best other state lies 3.0 meV per Cr higher. The list leaves out the state without moments, which lies at +2019.", "The Cr ions lie on a symmetry axis and, by a rough count from the net moment, may have their d level partly filled, and no run started from a Jahn–Teller distortion that alternates from ion to ion. So r²SCAN+U+rVV10 could have missed a gap that needs such a distortion, or an order of the orbitals or charges.", "The electrons with a U may settle in several states, and this is the lowest that a search found in this cell."]}}